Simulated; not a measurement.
{"formula": "CaCu2GeSi", "space_group": "I4mm", "property": "electric field gradients and quadrupole couplings", "method": {"name": "r²SCAN", "program": "dft", "known_error": "In our tests on 74 crystals, 83 quadrupole couplings of various elements lay typically 10% from the measured ones, and within 25% four times in five, though small ones can be far off."}, "notes": ["The gradients are for atoms at rest. Vzz is the tensor's principal value of largest size. A coupling is the size of eQVzz/h, for the isotope's tabulated quadrupole moment Q (Stone, IAEA, INDC(NDS)-0833, 2021)."], "caution": "Some of these results are doubtful; see the notes after them.", "values": {"sites": {"Ca": {"Vzz_1e21_V_per_m2": 0.44, "asymmetry": 0.0, "isotope": "43Ca", "quadrupole_coupling_size_MHz": 0.439, "highest_NQR_line_MHz": 0.094}, "Cu": {"Vzz_1e21_V_per_m2": 0.1, "asymmetry": 0.16, "Vzz_axis": "at right angles to c", "isotope": "63Cu", "quadrupole_coupling_size_MHz": 0.52, "highest_NQR_line_MHz": 0.261}, "Ge": {"Vzz_1e21_V_per_m2": 2.59, "asymmetry": 0.0, "isotope": "73Ge", "quadrupole_coupling_size_MHz": 12.3, "highest_NQR_line_MHz": 2.04}, "Si": {"Vzz_1e21_V_per_m2": 1.89, "asymmetry": 0.0}}}, "structure": {"cell": {"a": 4.072, "c": 10.021}, "sites": [["Ca", "2a", 0, 0, 0], ["Cu", "4b", 0, 0.5, 0.2455], ["Ge", "2a", 0, 0, 0.3816], ["Si", "2a", 0, 0, 0.6237]], "relaxed_in": "r²SCAN", "starting_structure": "a calculated one from the Open Quantum Materials Database"}, "ground_state": {"method": "r²SCAN", "program": "dft", "energy_above_hull_meV_per_atom": 1, "magnetic_order": "none"}, "notes_on_the_results": {"notes": ["At Cu, a coarser mesh of k-points changes the gradient by 21%.", "By Löwdin's projections, Cu's d orbitals hold 9.70 electrons, and dxy + dx²−y² − (dxz + dyz)/2 − dz² is −0.02, with z along the axis of Vzz. These counts move charge from anions to cations, so they compare only between sites with like neighbours, and to about 0.03 electron. A positive imbalance makes Vzz more positive, but uneven p orbitals, which aren't counted, often outweigh it.", "At Ca, Ge and Si, a coarser mesh of k-points may change the gradient by up to a quarter, or by 0.04 × 10²¹ V/m² where it is small."]}, "run_times": {"this_property": ["r²SCAN single point with electric field gradients, 2 runs (5 atoms): 22 s (2,304 k-points) and 41 s (4,800 k-points) on 4 vCPUs (AMD EPYC).", "r²SCAN single point (5 atoms, 1,125 k-points): 18 s on 4 vCPUs (AMD EPYC).", "Together these used 5.4 vCPU-minutes."]}}